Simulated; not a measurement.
{"formula": "Cu4SiP8", "space_group": "I4_1/a", "property": "pair of antisites", "of": {"defect": "Cu and Si on each other's sites", "charge": 0}, "method": {"name": "r²SCAN supercell, relaxed in a fixed cell", "program": "dft", "known_error": "It wasn't checked against measurement; in our tests larger cells changed it by up to 0.52 eV, and may change it by more where the two atoms aren't neighbours or leave their sites."}, "notes": ["Two nearby atoms of unlike elements, from among Cu and Si, were exchanged in a supercell of 78 atoms that repeats every 12.1 Å, and all atoms were relaxed in the fixed cell.", "Only the neutral defect was calculated, though in a crystal with a gap a charged one may cost less.", "The remaining notes are on the crystal's structure and ground state.", "The gap in r²SCAN is typically 20 to 30% too narrow, by our tests."], "structure": {"origin_choice": 2, "cell": {"a": 12.182, "c": 5.7}, "sites": [["Cu", "16f", 0.0121, 0.0481, 0.6893], ["Si", "4a", 0, 0.25, 0.125], ["P", "16f", 0.0886, 0.1356, 0.3715], ["P", "16f", 0.1536, 0.4776, 0.1041]], "relaxed_in": "r²SCAN", "starting_structure": "a calculated one from the Materials Project"}, "values": {"energy_to_exchange_two_nearby_atoms_eV": 3.03}, "ground_state": {"method": "r²SCAN", "program": "dft", "energy_above_hull_meV_per_atom": 8, "magnetic_order": "none"}, "notes_on_the_results": {"notes": ["The cheapest pair is Cu–Si (3.79 Å), whose exchange takes 3.03 eV.", "The mean distance to the atoms that were nearest to each site goes from 2.34 to 2.40 Å with Si on Cu's site (1 Cu and 3 P) and from 2.25 to 2.22 Å with Cu on Si's site (4 P). The distances that shorten by 0.4 Å or more, to under 3.6 Å, are 2 Cu–Cu from 3.56 to 3.09 Å and 1 Cu–P from 3.90 to 3.50 Å.", "The crystal's gap in r²SCAN is 1.42 eV, and the swap leaves no level deep in it, and no free electrons or holes. Its empty levels lie down to about 0.2 eV under the conduction band, and its filled levels lie up to about 0.2 eV above the valence band.", "A learned potential (PET-OMat) gave DFT its first guesses, and found no other low minimum by pushing the atoms around this pair, leaving aside any in which it goes back. Also relaxed: Cu–Si (3.50 Å), 0.03 eV higher."]}, "run_times": {"this_property": ["The learned potential PET-OMat, relaxations of a supercell with an antisite pair (78 atoms, 2 defect positions): 48 s on 16 vCPUs (AMD EPYC).", "r²SCAN relaxation in a fixed cell, 3 runs (78 atoms, 2×2×2 k-mesh): from 42 s (6 steps) to 53 s (7 steps) on 16 vCPUs, summing to 2.4 min.", "r²SCAN single point, 6 runs (78 atoms): from 44 s (16 k-points) to 69 s (2×2×2 k-mesh, spin-polarised) on 16 vCPUs (AMD EPYC), summing to 5.5 min.", "r²SCAN single point, 2 runs (26 atoms): 11 s (48 k-points) and 12 s (24 k-points) on 4 vCPUs (AMD EPYC).", "Together these used 2.3 vCPU-hours.", "Its runs, timed or not, include those on the perfect crystal."]}}